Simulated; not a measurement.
{"formula": "LaCo4Sn12", "space_group": "Im-3", "property": "electric field gradients and quadrupole couplings", "method": {"name": "r²SCAN", "program": "dft", "known_error": "In our tests on 74 crystals, none a known magnet or with a U, 83 quadrupole couplings lay typically 10% from the measured ones, but small ones can be far off, and in four salts with nearly degenerate d orbitals Fe's Mössbauer splittings were mostly 1.6 to 3 times too large."}, "notes": ["The gradients are for atoms at rest. Vzz is the tensor's principal value of largest size. A coupling is the size of eQVzz/h, for the isotope's tabulated quadrupole moment Q (Stone, IAEA, INDC(NDS)-0833, 2021).", "Spin–orbit coupling is left out, which can move the gradients at and beside Sn. In our tests it moved some heavy elements' by next to nothing, and Bi's in Bi₂Se₃ by over half.", "The gradients are those of the magnetic state, whose order, uneven filling of the orbitals or slight distortion can give a site a gradient or an asymmetry that the structure's symmetry forbids. Where it makes a site's atoms differ, the largest is given. An NQR line leaves out the hyperfine field of that order, which would split it.", "The remaining notes are on the crystal's structure and ground state.", "r²SCAN puts the magnetic metals Cr, Fe and Co too low in energy beside many of their compounds, so one that has been made can seem unstable, most of all where that element is among its competing phases. r²SCAN puts grey tin, the reference for Sn, about 0.1 eV per atom too far below white tin, the metal (against the real difference in Mehl et al., arXiv:2010.07168). So a metal's formation energy can be about 0.1 eV too high for each Sn atom, as our fit to measured intermetallics also finds, with a wide scatter. That changes its energy above the hull only where elemental Sn is a competing phase.", "r²SCAN can give a metal moments that are too large, or that the real one lacks, and can choose the wrong order."], "caution": "Some of these results are doubtful; see the notes after them.", "values": {"sites": {"La": {"Vzz_1e21_V_per_m2": -0.12, "asymmetry": 0.49, "isotope": "139La", "quadrupole_coupling_size_MHz": 0.622, "highest_NQR_line_MHz": 0.13}, "Co": {"Vzz_1e21_V_per_m2": 5.27, "asymmetry": 0.35, "Vzz_axis": "along ⟨111⟩", "isotope": "59Co", "quadrupole_coupling_size_MHz": 53.6, "highest_NQR_line_MHz": 11.3}, "Sn": {"Vzz_1e21_V_per_m2": -20.7, "asymmetry": 0.58}}}, "structure": {"cell": {"a": 9.194}, "sites": [["La", "2a", 0, 0, 0], ["Co", "8c", 0.25, 0.25, 0.25], ["Sn", "24g", 0, 0.1717, 0.3341]], "relaxed_in": "r²SCAN", "starting_structure": "a calculated one from the Alexandria database"}, "ground_state": {"method": "r²SCAN", "program": "dft", "energy_above_hull_meV_per_atom": 110, "magnetic_order": "antiferromagnetic", "kind_of_order_is_decided_in_this_method": false}, "notes_on_the_results": {"notes": ["By Löwdin's projections, Co's d orbitals hold 8.05 electrons, and dxy + dx²−y² − (dxz + dyz)/2 − dz² is +0.14, with z along the axis of Vzz. These counts move charge from anions to cations, so they compare only between sites with like neighbours, and to about 0.03 electron. A positive imbalance makes Vzz more positive, but uneven p orbitals, which aren't counted, often outweigh it.", "At La and Sn, a coarser mesh of k-points may change the gradient by up to a quarter, or by 0.04 × 10²¹ V/m² where it is small.", "The remaining notes are on the crystal's structure and ground state.", "The magnetic order is undecided, since the lowest states are too close to rank with confidence."]}, "run_times": {"this_property": ["r²SCAN single point with electric field gradients, 2 runs (34 atoms, spin-polarised): 3.0 min (5×5×5 k-mesh) and 6.3 min (128 k-points) on 16 vCPUs (Intel Xeon).", "r²SCAN single point (34 atoms, 128 k-points, spin-polarised): 4.4 min on 16 vCPUs (Intel Xeon).", "Together these used 3.7 vCPU-hours."]}}